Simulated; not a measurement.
{"material": "amorphous Si₆₄Mg₂₇Ti₉ oxide", "family": "silicate glasses and oxynitrides", "design": {"base": "Si", "second": "Mg", "second_percent": 27, "third": "Ti", "third_percent": 9, "fourth": null, "fourth_percent": 0, "nitrogen": 0}, "nominal_atomic_percent": {"Mg": 9.89, "O": 63.37, "Si": 23.44, "Ti": 3.3}, "method": "The learned potential PET-MAD-S 1.6 cooled 6 melts of about 101 atoms (starting temperature 3600 to 4400 K) at 79 to 96 K/ps, with its pressure corrected to DFT's, to 45% of their starting temperature, and then to 300 K in a few ps. r²SCAN+rVV10 then relaxed each glass's atoms and volume at 0 K. Springs kept the hot anions from pairing. So fast a quench leaves more disorder than a real glass has, and the composition may really crystallise or unmix. VASP then calculated the cells in r²SCAN+rVV10 at one k-point, without spin. A cell counts as relaxed if no force is over 0.15 eV/Å. A learned potential proposes how the ions follow a strain or a field, and directions in which it slides are pinned. That can leave one cell's modulus a fifth too high. The moduli are Voigt's averages, an upper bound. Neighbours are counted within 1.32 times the cation's usual distance to its three nearest anions, and their means are over the cations. The mean bond length averages each kind of bond's median. The formation energy is from the elements' crystals and molecules, whose runs had their own cutoff and k-meshes, with no correction. The electrons' responses are plain r²SCAN's. The spectrum is of independent electrons on a finer mesh, with the empty bands raised by HSE06's shift. Tauc's line is fitted where α is 30,000 to 100,000 per cm, and no gap is given where it ends well below the cells' lowest transitions. The index is at 633 nm, from ε∞ in a finite field, with that spectrum's dispersion.", "check_against_measurements": {"summary": "Against measurements on dense films and bulk glasses of oxides and oxynitrides, this method's mean error, and its root-mean-square error in a change, were: density 1% low and 5% (45 cases); Young's modulus 18% low and 21% (29 cases); index 1% high and 3% (34 cases); dielectric constant κ 3% low and 37% (76 cases); Tauc gap 13% low and 23% (31 cases, and 1 with no value). Over amorphous materials of all sorts, they were 1% high and 2% for 50 bond lengths, and 1% high and 13% for 53 coordination numbers. No formation energy or thermal conductivity was compared.", "properties": {"density": {"bar": "met", "least_change_taken_as_resolved": "12%"}, "Young's modulus": {"bar": "missed, with an error in a change of 21% (23% among films), against a bar of 11% and 64% for predicting no change", "least_change_taken_as_resolved": "26%"}, "refractive index": {"bar": "missed, with an error in a change of 4.1% among films, against a bar of 3.5% and 19% for predicting no change", "least_change_taken_as_resolved": "7%"}, "dielectric constant κ": {"bar": "missed, with an error in a change of 37% (45% among films), against a bar of 15% and 90% for predicting no change", "least_change_taken_as_resolved": "57%"}, "Tauc gap": {"bar": "missed, with an error in a change of 23%, against a bar of 9% and 39% for predicting no change", "least_change_taken_as_resolved": "26%"}, "mean bond length": {"bar": "missed, with an error in a change of 2.7% among films, against a bar of 2% and 22% for predicting no change", "least_change_taken_as_resolved": "4%"}, "mean coordination number": {"bar": "missed, with an error in a change of 13% (15% among films), against a bar of 10% and 69% for predicting no change", "least_change_taken_as_resolved": "17%"}}}, "density_g_per_cm3": {"mean": 2.673, "standard_error": 0.054, "cells": 6}, "youngs_modulus_gpa": {"mean": 80.836, "standard_error": 5.432, "cells": 5}, "refractive_index": {"mean": 1.616, "standard_error": 0.017, "cells": 4}, "static_dielectric_constant": {"mean": 6.663, "standard_error": 0.427, "cells": 4}, "tauc_gap_ev": {"mean": 4.648, "standard_error": 0.318, "cells": 4}, "mean_coordination": {"mean": 4.252, "standard_error": 0.036, "cells": 6}, "mean_bond_length_angstrom": {"mean": 1.77, "standard_error": 0.004, "cells": 6}, "formation_energy_ev_per_atom": {"mean": -2.994, "standard_error": 0.005, "cells": 6}, "reuss_lower_bound_on_youngs_modulus_gpa": 73.133, "neighbours": {"Mg": {"O": {"number": 4.7, "median_distance_angstrom": 2.031}}, "O": {"Mg": {"number": 0.734, "median_distance_angstrom": 2.031}, "Si": {"number": 1.482, "median_distance_angstrom": 1.623}, "Ti": {"number": 0.242, "median_distance_angstrom": 1.871}}, "Si": {"O": {"number": 4.007, "median_distance_angstrom": 1.623}}, "Ti": {"O": {"number": 4.65, "median_distance_angstrom": 1.871}}}, "spectrum": {"note": "Near and below the gap it includes the defect states that so fast a quench leaves.", "photon_energy_ev": [3.6, 4.1, 4.6, 5.1, 5.6, 6.1, 6.6, 7.1, 7.6], "epsilon_2": [0.0, 0.004, 0.043, 0.112, 0.229, 0.49, 0.641, 0.698, 0.82]}, "notes_on_the_results": {"remarks": ["Cell 6 gave no elastic constants. They came out unstable, which this method's noise can cause.", "HSE06's highest filled and lowest empty levels at Γ, which may be a defect's, lie 4.10, 4.33, 3.79, 4.58 eV apart in the cells. It puts the six levels on each side of the gap 1.34 eV further apart, on average, than r²SCAN does.", "Tauc's line is fitted to the cells' mean r²SCAN spectrum of independent electrons, raised by that much, where α is 30,000 to 100,000 cm⁻¹. α first reaches 10,000 cm⁻¹ at 4.95 eV and 100,000 cm⁻¹ at 6.25 eV.", "The cells' own indices are 1.606, 1.609, 1.664, 1.586, and those cells' mean density is 2.710 g/cm³."]}, "run_times": ["melt and quench on the learned potential PET-MAD-S 1.6 (with VASP's single points, to correct its pressure), 6 runs (101 atoms): 3,613 to 4,026 s each on 4 vCPUs (Intel Xeon).", "r²SCAN+rVV10 relaxation in VASP, 6 runs (101 atoms): 296 to 622 s each on 16 vCPUs (AMD EPYC, Intel Xeon).", "r²SCAN response to a field in VASP, 4 runs (101 atoms): 1,320 to 2,989 s each on 16 vCPUs (AMD EPYC).", "r²SCAN+rVV10 force constants in VASP, 4 runs (101 atoms): 428 to 834 s each on 16 vCPUs (AMD EPYC).", "r²SCAN+rVV10 elastic constants in VASP, 5 runs (101 atoms): 759 to 2,054 s each on 16 vCPUs (AMD EPYC, Intel Xeon).", "HSE06 levels in VASP, 4 runs (101 atoms): 115 to 197 s each on 16 vCPUs (AMD EPYC, Intel Xeon).", "r²SCAN optical spectrum in VASP, 4 runs (101 atoms): 465 to 563 s each on 16 vCPUs (AMD EPYC, Intel Xeon).", "r²SCAN+rVV10 elastic constants in VASP, with no result: 1,177 s on 16 vCPUs (AMD EPYC)."]}